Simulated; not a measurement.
{"material": "NiAl with Cu on 1 of 10 Ni sites", "family": "alloyed compounds of solder joints and wire bonds", "design": {"compound": "NiAl", "pad_additive": "Cu", "pad_percent": 10, "solder_additive": "none", "solder_percent": 40}, "formula": "Ni9CuAl10", "started_from": "a measured structure of the plain compound (Wyckoff, Crystal Structures, volume 1, 1963; Crystallography Open Database 9008802)", "space_group_of_that_start": "Pm-3m", "method": "r²SCAN, at 0 K, with the cell and atoms relaxed and without spin–orbit coupling", "check_against_measurements": {"summary": "For plain compounds the change of volume passed its check against diffraction, where differences between two missed by 1.6 percentage points (root mean square, 106 crystals), or 2.1 for those of Fe and Co (19). So did an additive's effect on it in alloys without Fe or Co, missing by 0.8 in 10 series. The heat was compared with calorimetry on 52 crystals, and on 11 additions, whose effects it missed by 3.7 kJ for each mole of atoms, against a bar of 2.5, and the energy above rivals is unchecked.", "properties": {"change of volume": {"bar": "missed, with an error in an additive's effect of 1.01 percentage points in alloys with Fe or Co, the only ones that missed, against a bar of 1 and 1.7 for predicting no change", "least_change_taken_as_resolved": "2.2 percentage points"}, "heat of reaction": {"bar": "missed, with an error in a change of 11 kJ for each mole of atoms, against a bar of 8 and 27 for predicting no change", "least_change_taken_as_resolved": "11.1 kJ/mol of atoms"}}}, "warnings": "The compound is in the lowest of the ordered structures that were tried, which isn't always the one that is known, and it may form only when hot or under pressure. Most measured compounds of Cu, Ni, Fe and Co give out more heat than is calculated, so a positive heat needn't mean that one doesn't form. The rivals are the elements and a list of binary compounds, calculated in the same way, with no solid solutions or ternary compounds. Phonons aren't tested.", "volume_change_on_forming_from_the_solid_elements_percent": -10.73, "heat_of_formation_kJ_per_mole_of_atoms": -61.53, "energy_above_its_rivals_kJ_per_mole_of_atoms": 0.2, "rivals_lowest_mixture_by_shares_of_the_atoms": {"Cu9Al4": 0.072, "Ni3Al4": 0.194, "NiAl": 0.733}, "largest_move_of_an_atom_on_relaxing_angstrom": 0.03, "largest_strain_of_the_cells_shape_percent": 0.0, "passes_the_test_of_stability": true, "test_of_stability": "On relaxing, no atom moves by over 0.6 Å and the cell's shape strains by at most 12%. The crystal also lies at most 5 kJ for each mole of atoms above its rivals, or, if the compound without additives already lies above its own rivals, at most 5 kJ more than that.", "volume_cubic_angstrom_per_atom": 11.838, "density_g_per_cm3": 6.043, "structure_before_relaxing": {"cell_angstrom": [[6.4203, 0.0, 0.0], [-2.5681, 5.8843, 0.0], [-1.2841, -0.5604, 6.2656]], "symbols": ["Cu", "Al", "Ni", "Al", "Ni", "Al", "Ni", "Al", "Ni", "Al", "Ni", "Al", "Ni", "Al", "Ni", "Al", "Ni", "Al", "Ni", "Al"], "fractional_positions": [[0.0, 0.0, 0.0], [0.75, 0.2, 0.85], [0.0, 0.2, 0.6], [0.75, 0.4, 0.45], [0.5, 0.0, 0.5], [0.25, 0.2, 0.35], [-0.0, 0.4, 0.2], [0.75, 0.6, 0.05], [0.5, 0.2, 0.1], [0.25, 0.4, 0.95], [-0.0, 0.6, 0.8], [0.75, 0.8, 0.65], [0.5, 0.4, 0.7], [0.25, 0.6, 0.55], [0.0, 0.8, 0.4], [0.75, -0.0, 0.25], [0.5, 0.6, 0.3], [0.25, 0.8, 0.15], [0.5, 0.8, 0.9], [0.25, 0.0, 0.75]]}, "structure_after_relaxing": {"cell_angstrom": [[6.4198, -0.0004, -0.0001], [-2.5683, 5.8848, -0.0014], [-1.284, -0.5619, 6.2672]], "symbols": ["Cu", "Al", "Ni", "Al", "Ni", "Al", "Ni", "Al", "Ni", "Al", "Ni", "Al", "Ni", "Al", "Ni", "Al", "Ni", "Al", "Ni", "Al"], "fractional_positions": [[0.0, 0.0, 0.0], [0.74739, 0.20286, 0.848], [-0.00064, 0.19943, 0.59941], [0.75055, 0.39996, 0.45022], [0.5, -0.0, 0.5], [0.25291, 0.20234, 0.35434], [-2e-05, 0.4003, 0.19974], [0.74742, 0.59577, 0.05134], [0.49925, 0.19764, 0.10057], [0.25258, 0.40423, 0.94866], [2e-05, 0.5997, 0.80026], [0.74709, 0.79766, 0.64566], [0.50079, 0.40324, 0.70126], [0.24945, 0.60004, 0.54978], [0.00064, 0.80057, 0.40059], [0.74744, -0.00037, 0.25266], [0.49921, 0.59676, 0.29874], [0.25261, 0.79714, 0.152], [0.50075, 0.80236, 0.89943], [0.25256, 0.00037, 0.74734]]}, "additives_sites": "One ordered arrangement, the lowest that the learned potential PET-MAD found on relaxing candidates. It also gave the starting volume.", "unused_percentage": "Where the design's additive is \"none\", nothing is added, and the percentage beside it has no effect.", "run_times": ["search of arrangements with the learned potential PET-MAD (20 atoms): 14 s on 16 vCPUs (AMD EPYC).", "r²SCAN relaxation of the cell, 2 runs (20 atoms): 368 to 405 s each on 16 vCPUs (Intel Xeon).", "r²SCAN bands in the DFT code (20 atoms): 117 s on 16 vCPUs (Intel Xeon)."]}